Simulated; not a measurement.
{"formula": "ZnGa2Te4", "space_group": "I-4", "property": "electronic permittivity and Born charges", "method": {"name": "HSE06 perturbation theory, with the ions held, on the structure from r²SCAN+rVV10", "program": "dft", "known_error": "In our tests of HSE06 on 19 crystals without moments, the electronic permittivity was typically 2% from the measured one, and at worst 35% too low."}, "notes": ["The indices and the reflectance, at normal incidence, hold well below the gap and above the vibrations, and the polarisability is by Clausius and Mossotti's relation. A single permittivity is a mean over directions, and the single index and the reflectance follow from the mean electronic permittivity. The principal indices are listed lowest first, and the birefringence is their spread.", "Tensors have x along a and y in the plane of a and b, and a Born tensor is that of the atom at its site's listed position, with a row for each direction of the field. An element's sites are numbered in the structure's order.", "The structure's stability wasn't tested in HSE06.", "The values leave out spin–orbit coupling.", "The remaining notes are on the crystal's structure and ground state.", "The gap in r²SCAN+rVV10 is typically 20 to 30% too narrow, by our tests.", "With spin–orbit coupling a gap in r²SCAN+rVV10 is usually too narrow, so it needn't be nearer the real one than the gap without."], "caution": "Some of these results are doubtful; see the notes after them.", "structure": {"cell": {"a": 5.971, "c": 11.811}, "sites": [["Zn", "2a", 0, 0, 0], ["Ga", "2b", 0, 0, 0.5], ["Ga", "2c", 0, 0.5, 0.25], ["Te", "8g", 0.2327, 0.2645, 0.6335]], "relaxed_in": "r²SCAN+rVV10", "starting_structure": "a calculated one from the Materials Project"}, "values": {"electronic_permittivity": 8.54, "refractive_index": 2.92, "principal_refractive_indices": [2.913, 2.913, 2.939], "birefringence": 0.026, "reflectance_below_the_gap": 0.24, "electronic_polarisability_Å3_per_formula_unit": 36.0, "electronic_permittivity_tensor": [[8.48, 0, 0], [0, 8.48, 0], [0, 0, 8.64]], "born_charges_e": [{"site": "Zn", "mean": 2.08, "tensor": [[2.17, -0.36, 0], [0.36, 2.17, 0], [0, 0, 1.89]]}, {"site": "Ga1", "mean": 2.55, "tensor": [[2.55, 0.56, 0], [-0.56, 2.55, 0], [0, 0, 2.54]]}, {"site": "Ga2", "mean": 2.56, "tensor": [[2.39, -0.23, 0], [0.23, 2.39, 0], [0, 0, 2.89]]}, {"site": "Te", "mean": -1.8, "tensor": [[-1.92, -0.42, -0.42], [-0.43, -1.63, 0.43], [-0.35, 0.4, -1.83]]}]}, "ground_state": {"method": "r²SCAN+rVV10", "program": "dft", "energy_above_hull_meV_per_atom": 0, "magnetic_order": "none"}, "notes_on_the_results": {"notes": ["Where the gap without exact exchange is narrow or closed, as it is here, HSE06's electronic permittivity can be far off."]}, "run_times": {"this_property": ["HSE06 single point (7 atoms, 3×3×3 k-mesh): 13 s on 16 vCPUs (AMD EPYC).", "HSE06 DFPT permittivity and Born charges with their ground state (7 atoms, 3×3×3 k-mesh, 6×6×6 k-mesh for the field's response in a reduced basis, 2×2×2 k-mesh for the exact exchange in that response): 7.9 min on 32 vCPUs (AMD EPYC).", "Together these used 4.3 vCPU-hours."]}}